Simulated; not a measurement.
{"formula": "Sr3AlSb3", "space_group": "Cmce", "property": "band gap", "method": {"name": "HSE06, without phonons or spin–orbit coupling, but for the values that name the coupling", "program": "dft", "known_error": "In our tests on 150 semiconductors to which it gave 1 to 4 eV, HSE06 missed the measured gap by 0.3 eV on average, and was up to about 1 eV too narrow in ionic ones."}, "notes": ["The change that spin–orbit coupling makes to the gap is from HSE06 made self-consistent with it.", "In our tests on 16 gaps under 4 eV, HSE06 with the coupling was 0.2 eV narrower than measured on average, and it can be 1 eV narrower in an ionic crystal."], "caution": "The crystal's structure or ground state is in some doubt; see the notes after the results.", "values": {"band_gap_eV": 1.03, "gap_type": "direct", "valence_top_at": "Γ", "conduction_bottom_at": "Γ", "least_direct_gap_eV": 1.03, "band_gap_with_spin_orbit_eV": 0.83, "least_direct_gap_with_spin_orbit_eV": 0.83}, "measured": ["Measured: band gap 0.7 eV."], "structure": {"cell": {"a": 20.421, "b": 6.906, "c": 13.524}, "sites": [["Sr", "8f", 0, 0.1888, 0.1466], ["Sr", "16g", 0.1758, 0.1968, 0.8703], ["Al", "8d", 0.4138, 0, 0], ["Sb", "8f", 0, 0.2125, 0.3929], ["Sb", "16g", 0.1605, 0.2115, 0.6223]], "relaxed_in": "r²SCAN+rVV10", "starting_structure": "a calculated one from the Materials Project"}, "ground_state": {"method": "r²SCAN+rVV10", "program": "dft", "energy_above_hull_meV_per_atom": 0, "band_gap_eV": 0.8, "band_gap_with_spin_orbit_eV": 0.62, "magnetic_order": "none"}, "notes_on_the_results": {"notes": ["The remaining notes are on the crystal's structure and ground state.", "The ground state's band edges weren't searched for again with spin–orbit coupling, so its gap with that may be too wide."]}, "run_times": {"this_property": ["HSE06 single point (28 atoms, 6 k-points): 93 s on 32 vCPUs (AMD EPYC).", "HSE06+SOC single point (28 atoms, 6 k-points): 26 min on 32 vCPUs (AMD EPYC).", "Together these used 15 vCPU-hours."]}}